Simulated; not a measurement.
{"formula": "K3NO4", "space_group": "Pnma", "property": "band gap", "method": {"name": "HSE06, without phonons or spin–orbit coupling, but for the values that name the coupling", "program": "dft"}, "structure": {"cell": {"a": 10.86, "b": 7.934, "c": 5.679}, "sites": [["K", "4c", 0.0685, 0.25, 0.1252], ["K", "8d", 0.1435, 0.0081, 0.6761], ["N", "4c", 0.384, 0.25, 0.7874], ["O", "4c", 0.2728, 0.25, 0.9074], ["O", "4c", 0.4797, 0.25, 0.9505], ["O", "8d", 0.1077, 0.6062, 0.1497]], "relaxed_in": "r²SCAN", "starting_structure": "a measured one from the Crystallography Open Database"}, "values": {"band_gap_eV": 5.63, "gap_type": "direct", "valence_top_at": "Γ", "conduction_bottom_at": "Γ", "least_direct_gap_eV": 5.63, "band_gap_with_spin_orbit_eV": 5.63}, "ground_state": {"method": "r²SCAN", "program": "dft", "energy_above_hull_meV_per_atom": 0, "band_gap_eV": 4.47, "magnetic_order": "none"}, "notes_on_the_results": {"notes": ["Spin–orbit coupling doesn't change the gap in r²SCAN on this structure, and so is taken not to change HSE06's."], "on_the_method": {"known_error": "In our tests on crystals other than halides to which it gave 4 to 6 eV, HSE06 missed 14 measured band gaps by 0.4 eV on average, nearly always too narrow, and 28 edges of absorption by as much, either way."}}, "run_times": {"this_property": ["HSE06 single point with band energies (32 atoms, 18 k-points, bands at 6 k-points): 37 s on 16 vCPUs (AMD EPYC).", "r²SCAN+SOC single point with band energies (32 atoms, 24 k-points, with a search for the band edges over many further k-points): 28 s on 16 vCPUs (AMD EPYC).", "Together these used 17 vCPU-minutes.", "Of these, the runs added for a study of the band edges with spin–orbit coupling (methods run: r²SCAN+SOC) used 7.5 vCPU-minutes.", "A calculation may also rest on runs that weren't added for it."]}}